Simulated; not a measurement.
{"material": "amorphous Si₀.₆Ta₀.₄O₁.₆N₀.₄ on monolayer MoTe₂", "family": "amorphous insulators on monolayer channels", "design": {"channel": "MoTe2", "host": "Si", "guest": "Ta", "share": 0.4, "nitrogen": 0.2}, "what": "one cell of amorphous Si₀.₆Ta₀.₄O₁.₆N₀.₄", "formula": "Ta14N14O56Si21", "method": "Quenched from the melt with the learned potential PET-MAD, which also gave the vibrations, and relaxed with its cell in r²SCAN (our DFT code). The gap with vibrations is from one snapshot, so its difference from the gap at rest is noisy. A gap is at Γ. It passes over one filled level for every 20 anions, and up to as many empty ones that are spread over fewer than ten atoms. The optical permittivity is from r²SCAN in VASP.", "check_against_measurements": {"summary": "This method failed its check, against 20 barriers for holes by photoemission on MoS₂ and WS₂ of one or more layers. A change of insulator was 1.31 eV off (root mean square), where 0.5 was allowed and predicting no change gives 1.28. The values were 1.0 eV off, and the worst, one each of TiO₂ and ZnO, 2.5 eV. Three changes of channel on silica were 0.95 eV off, against 0.57. Six conduction edges by internal photoemission were from 0.4 eV too low to 1.4 eV too high. These figures are from before hydrogen was tethered to the anions in the melt. The channel's gap, which the barrier for electrons subtracts, is unchecked, as are the density, the permittivity and the bonds.", "properties": {}}, "caveats": ["By our own rule, a cell is partly crystallised if its cations' strongest Bragg peak is over half a perfect crystal's. Glassy ones have 0.15 to 0.4 of it, and some lie between.", "The hybrid's gaps of these glasses can miss those of real films by about 2 eV either way. Silica's is 9.9 eV against a measured 8.9 (Afanas'ev and Stesmans, 2000)."], "quench_ps": 13.8, "partly_crystallised": false, "density_g_cm3": 4.493, "optical_permittivity_zz": 3.17, "gap_ev": {"r2scan": 3.524, "hse06": 4.32, "dielectric_dependent_pbe0": 5.631, "dielectric_dependent_pbe0_with_vibrations": 5.232}, "cations": {"Si": {"anions_around": 4.0, "median_bond_angstrom": 1.643}, "Ta": {"anions_around": 5.286, "median_bond_angstrom": 1.97}}, "largest_force_left_ev_angstrom": 0.045, "structure_from_learned_potential": {"lattice_angstrom": [[11.596, 0.0, 0.0], [0.0, 11.596, 0.0], [0.0, 0.0, 11.596]], "sites_fractional": [["O", 0.5869, 0.299, 0.252], ["Si", 0.4687, 0.4298, 0.9278], ["Ta", 0.3897, 0.6824, 0.0641], ["O", 0.8792, 0.9759, 0.0942], ["Si", 0.4579, 0.7759, 0.4934], ["Si", 0.0487, 0.1989, 0.3604], ["N", 0.5289, 0.7204, 0.1536], ["O", 0.1564, 0.8914, 0.8352], ["O", 0.0261, 0.6851, 0.0954], ["N", 0.0376, 0.0897, 0.9128], ["O", 0.4445, 0.1005, 0.5597], ["O", 0.518, 0.4965, 0.3823], ["O", 0.9158, 0.2059, 0.0923], ["Ta", 0.9589, 0.2161, 0.7983], ["O", 0.1545, 0.2582, 0.4466], ["Ta", 0.6447, 0.3881, 0.7127], ["Si", 0.0195, 0.616, 0.8521], ["Ta", 0.2604, 0.2536, 0.829], ["Si", 0.834, 0.8614, 0.169], ["Si", 0.5545, 0.0272, 0.5078], ["O", 0.6693, 0.0631, 0.5776], ["O", 0.1341, 0.7669, 0.3425], ["O", 0.1505, 0.6244, 0.9024], ["N", 0.2384, 0.4875, 0.6262], ["N", 0.9664, 0.2976, 0.6446], ["Si", 0.5659, 0.8661, 0.1715], ["Ta", 0.2418, 0.7598, 0.8688], ["O", 0.2498, 0.0887, 0.8075], ["O", 0.5683, 0.069, 0.3747], ["Ta", 0.3153, 0.1784, 0.5027], ["N", 0.9519, 0.8394, 0.2544], ["O", 0.1306, 0.4749, 0.278], ["O", 0.9957, 0.1133, 0.4598], ["O", 0.2362, 0.782, 0.0425], ["O", 0.7351, 0.3275, 0.5714], ["Ta", 0.1235, 0.7863, 0.167], ["O", 0.7924, 0.5347, 0.4841], ["Si", 0.1259, 0.025, 0.8109], ["Ta", 0.3868, 0.5041, 0.539], ["O", 0.9255, 0.5354, 0.3022], ["O", 0.324, 0.8105, 0.4608], ["O", 0.7407, 0.3493, 0.087], ["N", 0.3764, 0.3424, 0.4816], ["Ta", 0.4475, 0.3478, 0.3279], ["Si", 0.6108, 0.3665, 0.1309], ["O", 0.3967, 0.7662, 0.9113], ["O", 0.4665, 0.139, 0.149], ["O", 0.5234, 0.8926, 0.534], ["O", 0.2935, 0.2285, 0.9959], ["Si", 0.2604, 0.525, 0.2729], ["O", 0.719, 0.1439, 0.0013], ["O", 0.1357, 0.688, 0.5376], ["O", 0.5887, 0.4496, 0.8553], ["O", 0.072, 0.1293, 0.2404], ["O", 0.9281, 0.5562, 0.9452], ["Si", 0.1626, 0.6101, 0.6499], ["O", 0.2084, 0.0475, 0.5076], ["Si", 0.4261, 0.208, 0.0354], ["Ta", 0.0098, 0.0726, 0.086], ["O", 0.2625, 0.6432, 0.1874], ["O", 0.9141, 0.7171, 0.4457], ["O", 0.5885, 0.9147, 0.0346], ["Si", 0.0188, 0.445, 0.355], ["O", 0.8183, 0.7559, 0.0712], ["N", 0.507, 0.3298, 0.0315], ["N", 0.2954, 0.5841, 0.4039], ["O", 0.2609, 0.2441, 0.6463], ["O", 0.0635, 0.0392, 0.6807], ["O", 0.5311, 0.7286, 0.386], ["O", 0.5253, 0.4483, 0.6283], ["Si", 0.4664, 0.0662, 0.272], ["Ta", 0.5863, 0.617, 0.2798], ["Si", 0.8107, 0.2561, 0.0142], ["O", 0.6056, 0.5011, 0.165], ["O", 0.9745, 0.3129, 0.3285], ["N", 0.8606, 0.2988, 0.8877], ["O", 0.7404, 0.6561, 0.3019], ["O", 0.656, 0.0065, 0.7946], ["N", 0.4125, 0.5467, 0.9936], ["N", 0.3489, 0.4197, 0.2296], ["O", 0.7034, 0.8804, 0.2171], ["O", 0.4439, 0.6619, 0.5753], ["O", 0.6343, 0.2245, 0.7454], ["Si", 0.0732, 0.0251, 0.5383], ["Si", 0.2309, 0.7098, 0.4379], ["Si", 0.8445, 0.6126, 0.3841], ["Ta", 0.8623, 0.4217, 0.587], ["N", 0.1163, 0.3144, 0.7988], ["O", 0.4734, 0.1202, 0.9302], ["O", 0.0373, 0.5847, 0.7169], ["O", 0.0281, 0.9011, 0.4921], ["N", 0.4562, 0.9302, 0.2349], ["O", 0.3774, 0.1634, 0.3393], ["Si", 0.9949, 0.8142, 0.3888], ["Si", 0.9168, 0.6872, 0.0045], ["N", 0.0262, 0.4548, 0.5016], ["O", 0.112, 0.9385, 0.1166], ["Si", 0.7052, 0.1082, 0.7039], ["O", 0.2465, 0.7001, 0.7189], ["Ta", 0.6116, 0.0425, 0.9434], ["Ta", 0.1202, 0.3495, 0.6022], ["O", 0.7856, 0.4804, 0.7188], ["O", 0.8403, 0.1161, 0.7264], ["O", 0.3811, 0.3679, 0.8345], ["O", 0.9617, 0.7452, 0.882]]}, "structure_after_r2scan": {"lattice_angstrom": [[11.449, -0.238, -0.093], [-0.238, 11.721, -0.122], [-0.093, -0.122, 11.615]], "sites_fractional": [["O", 0.5949, 0.3264, 0.2691], ["Si", 0.4808, 0.4273, 0.9343], ["Ta", 0.3861, 0.6751, 0.0602], ["O", 0.8696, 0.9694, 0.0892], ["Si", 0.4615, 0.7802, 0.4908], ["Si", 0.0451, 0.1862, 0.3558], ["N", 0.5211, 0.7227, 0.1576], ["O", 0.1518, 0.8938, 0.8377], ["O", 0.0193, 0.6843, 0.0849], ["N", 0.0237, 0.0834, 0.9096], ["O", 0.442, 0.1072, 0.5738], ["O", 0.5066, 0.5062, 0.3788], ["O", 0.926, 0.203, 0.0977], ["Ta", 0.9665, 0.2338, 0.8158], ["O", 0.155, 0.252, 0.4353], ["Ta", 0.6477, 0.3982, 0.7168], ["Si", 0.0126, 0.6221, 0.8394], ["Ta", 0.2617, 0.2516, 0.8433], ["Si", 0.8313, 0.8546, 0.1641], ["Si", 0.5486, 0.0336, 0.52], ["O", 0.6685, 0.0732, 0.5845], ["O", 0.1352, 0.7621, 0.3324], ["O", 0.1446, 0.6341, 0.8955], ["N", 0.2415, 0.4952, 0.6153], ["N", 0.9967, 0.3335, 0.6685], ["Si", 0.5678, 0.8665, 0.1657], ["Ta", 0.2408, 0.7678, 0.868], ["O", 0.2378, 0.0913, 0.8047], ["O", 0.5581, 0.0691, 0.3857], ["Ta", 0.3093, 0.1778, 0.5175], ["N", 0.9515, 0.8338, 0.2474], ["O", 0.118, 0.4634, 0.2583], ["O", 0.9901, 0.1074, 0.4596], ["O", 0.2373, 0.7832, 0.0437], ["O", 0.7502, 0.3235, 0.5826], ["Ta", 0.1189, 0.787, 0.1593], ["O", 0.7957, 0.5263, 0.485], ["Si", 0.1125, 0.0219, 0.8083], ["Ta", 0.3986, 0.5048, 0.5208], ["O", 0.9043, 0.5112, 0.2877], ["O", 0.3296, 0.8069, 0.444], ["O", 0.7573, 0.3526, 0.1114], ["N", 0.3747, 0.3392, 0.4744], ["Ta", 0.4332, 0.321, 0.3149], ["Si", 0.6247, 0.3788, 0.144], ["O", 0.3974, 0.7618, 0.9136], ["O", 0.4562, 0.1748, 0.1839], ["O", 0.5167, 0.8999, 0.5449], ["O", 0.3037, 0.2232, 0.0062], ["Si", 0.2523, 0.5139, 0.2601], ["O", 0.7195, 0.1486, 0.0237], ["O", 0.1441, 0.6896, 0.5306], ["O", 0.5999, 0.456, 0.8609], ["O", 0.0723, 0.1122, 0.2408], ["O", 0.9198, 0.558, 0.9285], ["Si", 0.1697, 0.6165, 0.6436], ["O", 0.2022, 0.0465, 0.5153], ["Si", 0.4361, 0.2118, 0.049], ["Ta", 0.0056, 0.0657, 0.0811], ["O", 0.2586, 0.6261, 0.173], ["O", 0.9304, 0.6963, 0.4322], ["O", 0.6041, 0.9029, 0.0294], ["Si", 0.0048, 0.4277, 0.332], ["O", 0.8107, 0.7492, 0.0644], ["N", 0.5235, 0.3316, 0.0385], ["N", 0.2887, 0.5777, 0.3907], ["O", 0.2466, 0.2527, 0.6511], ["O", 0.0503, 0.0239, 0.6778], ["O", 0.5439, 0.7423, 0.3882], ["O", 0.5314, 0.4542, 0.6242], ["Si", 0.4585, 0.0668, 0.2804], ["Ta", 0.5818, 0.6218, 0.2814], ["Si", 0.8178, 0.2599, 0.0315], ["O", 0.6162, 0.5143, 0.1619], ["O", 0.9674, 0.2922, 0.3167], ["N", 0.8579, 0.3019, 0.9024], ["O", 0.7401, 0.6555, 0.3098], ["O", 0.6661, 0.0255, 0.8011], ["N", 0.4209, 0.5406, 0.9973], ["N", 0.3397, 0.4052, 0.2277], ["O", 0.7041, 0.8741, 0.2204], ["O", 0.4437, 0.665, 0.5669], ["O", 0.6338, 0.2364, 0.7479], ["Si", 0.0641, 0.0188, 0.5374], ["Si", 0.2327, 0.7039, 0.425], ["Si", 0.8437, 0.596, 0.3785], ["Ta", 0.8715, 0.427, 0.5929], ["N", 0.1209, 0.3104, 0.8611], ["O", 0.4817, 0.1065, 0.9652], ["O", 0.0376, 0.5923, 0.7045], ["O", 0.0239, 0.8946, 0.4836], ["N", 0.4614, 0.9458, 0.2106], ["O", 0.3593, 0.1448, 0.353], ["Si", 0.9968, 0.805, 0.3797], ["Si", 0.9078, 0.6854, 0.993], ["N", 0.0207, 0.4447, 0.478], ["O", 0.1044, 0.9334, 0.1038], ["Si", 0.71, 0.1263, 0.7085], ["O", 0.2517, 0.7084, 0.7176], ["Ta", 0.6235, 0.039, 0.9535], ["Ta", 0.1281, 0.3643, 0.5734], ["O", 0.789, 0.4935, 0.7181], ["O", 0.8483, 0.1426, 0.7199], ["O", 0.3937, 0.3609, 0.8401], ["O", 0.9533, 0.7469, 0.8734]]}, "run_times": ["r²SCAN and HSE06 on the channel in our DFT code, 2 runs (3 to 12 atoms): 17 to 235 s each on 16 vCPUs (AMD EPYC, Intel Xeon).", "melt, quench and vibrations of the glass with PET-MAD, 6 runs (105 atoms): 845 to 952 s each on 4 vCPUs (Intel Xeon).", "r²SCAN relaxation of the glass in our DFT code, 6 runs (105 atoms): 141 to 367 s each on 16 vCPUs (AMD EPYC, Intel Xeon).", "levels of the glass in our DFT code, once with HSE06 and twice with dielectric-dependent PBE0, 6 runs (105 atoms): 187 to 433 s each on 16 vCPUs (AMD EPYC, Intel Xeon).", "melt and quench of the film with PET-MAD, 16 runs (162 atoms): 2,442 to 3,248 s each on 4 vCPUs (AMD EPYC).", "relaxation of the sheet on the film with PET-MAD and D3, 16 runs (198 atoms): 333 to 951 s each on 4 vCPUs (AMD EPYC, Intel Xeon).", "r²SCAN+rVV10 relaxation of the stack in our DFT code, 16 runs (198 atoms): 106 to 210 s each on 16 vCPUs (AMD EPYC, Intel Xeon)."]}